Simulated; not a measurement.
{"subject": "Diffusion of one Pd adatom on W(110)", "series": ["Adatoms on W(110), in which the adatom changes", "Pd adatoms on metals' bcc (110) faces, in which the substrate's metal changes"], "substrate": "The cell has W₆₄ and one adatom, in 10.95 × 10.95 Å at 109°, and is 22.2 Å high. It was cut from the bcc crystal (a = 3.162 Å in r²SCAN+rVV10), with close-packed rows along x, and its lowest 32 atoms are held. The clean slab was relaxed in each semilocal method, also from one random shake, which found nothing lower by over 0.02 eV. No other reconstruction was tried, whatever the real face does.", "method": {"r²SCAN+rVV10": "Plane-wave PAW in the DFT code, with a cutoff of 450 eV (the middle of a smooth one), 3 × 3 k-points centred on Γ, Gaussian smearing of 0.15 eV extrapolated to zero, and a dipole correction. Sites and saddles were run without spin, unless a test of each found a lower magnetic state. Each site and saddle is converged to 0.03 eV/Å on DFT's own forces, and each saddle's DFT curvature along its path is negative or nearly zero, unless a doubt says otherwise. Forces had an SCF tolerance of 1e-6 eV an atom, which is looser than the default. Each energy had the default, and the program's search for lower electronic states.", "PBEsol": "Converged in the same way at its own lattice constant (-0.2%), with a cutoff of 420 eV. Its points began at r²SCAN+rVV10's, and it had no search of its own for other sites or paths.", "RPBE": "Converged in the same way at its own lattice constant (+1.1%), with a cutoff of 420 eV. Its points began at r²SCAN+rVV10's, and it had no search of its own for other sites or paths.", "search": "The learned potential PET-MAD-S v1.6.0, corrected to this case's 8 r²SCAN+rVV10 points, proposed the structures. From 6 unlike places it found 1 site and traced 2 paths between sites, and 2 exchanges with one surface atom, of which DFT followed the lowest if it came within about 0.6 eV of the hops. Every energy here is DFT's, but which sites a saddle joins, and the stability of each point in other directions, rest on that corrected potential. An exchange that DFT didn't follow can still end far below the adatom's lowest site.", "left_out": "The energies have no zero-point or thermal part, and no spin–orbit coupling. The cell is neutral, and the surface has no defects but those named."}, "known_errors": ["Against 87 measured barriers on flat faces, mostly of metals, r²SCAN+rVV10's median error is 26% (0.08 eV), more often too high than too low, which misses our mark of 20%. Between cases that share an adatom or a substrate and differ by over 0.1 eV, it has the right order in 169 of 186 pairs, with a mean error of 47% of the mean difference. The measurements have errors too, and those of different laboratories sometimes differ severalfold. On the 67 that all three have, the median errors are 25% in r²SCAN+rVV10, 26% in PBEsol and 19% in RPBE.", "Against 26 measured adsorption energies of metal atoms, nearly all on metals, r²SCAN+rVV10's median error is 26% (0.53 eV; always guessing the measured median gives 15%), and it binds too strongly in 21. That misses our mark of 10%.", "A harder search from other starts, begun on another potential, was made for 24 random cases of this sort. It changed none of 31 barriers by over 0.03 eV, and 2 more had a value in only one of the searches. Rearranged structures are only met by chance, and it met one over 0.1 eV below the usual search's lowest in 1 of those cases. In one its lowest site was 1.6 eV (20%) higher.", "In 15 random cases on flat metals, two more layers with a finer k-mesh and more vacuum changed barriers by a mean of 0.01 eV (2% of their mean size) and at most 0.03 eV, and adsorption energies by a mean of 0.04 eV (1% or less of their mean size) and at most 0.14 eV. In 1 case the larger cell gave no barrier. In one more the two cells' lowest sites were unlike structures, 2.8 eV apart.", "In 11 random cases on flat metals, a wider cell changed barriers by a mean of 0.01 eV (3% of their mean size) and at most 0.07 eV, and adsorption energies by a mean of 0.04 eV (1% of their mean size) and at most 0.11 eV. In one more the two cells' lowest sites were unlike structures, 1.1 eV apart."], "meanings": "An adsorption energy is from the clean slab and the free atom, and is negative where the atom binds. A barrier for hopping is the highest saddle on the lowest route that was found from the adatom's lowest site to a copy of it, less that site's energy. A structure counts as rearranged, and not as a site, if an atom of the slab has left its place, or if the adatom lies over 2 Å below where it would touch the slab from above (by covalent radii).", "energies_eV": {"barrier for hopping, in the easiest direction": {"r²SCAN+rVV10": 0.514, "PBEsol": 0.511, "RPBE": 0.443}, "adsorption energy": {"r²SCAN+rVV10": -5.093, "PBEsol": -5.079, "RPBE": -4.019}}, "agreement_between_methods": ["The barrier for hopping spans 0.071 eV among these 3 methods, or 15% of their mean size.", "The adsorption energy spans 1.074 eV among these 3 methods, or 23% of their mean size.", "They agree on the sign of each energy that more than one of them gives."], "rates_per_second": {"about": "At 25, 100, 250 and 400 °C, for crossing one copy of that saddle from the site that its barrier counts from, by transition-state theory with no tunnelling or recrossing. Every method takes r²SCAN+rVV10's prefactors, which treat the adatom alone, on a held slab, as a quantum harmonic oscillator. The prefactors haven't been checked against measurements, and an error of 0.1 eV in a barrier changes a rate 49-fold at 25 °C and 5.6-fold at 400 °C.", "hopping, in the easiest direction": {"prefactor": "1.2e12, 1.2e12, 1.2e12, 1.2e12 (from vibrations of 1.1, 3.0 and 5.4 THz at the site, and 2.8 and 5.5 THz across the saddle)", "r²SCAN+rVV10": "2.4e3, 1.4e5, 1.3e7, 1.7e8", "PBEsol": "2.7e3, 1.5e5, 1.4e7, 1.8e8", "RPBE": "3.9e4, 1.2e6, 6.4e7, 5.7e8", "fastest_over_slowest": "16, 9.1, 4.8, 3.4"}}, "routes_in_r²SCAN+rVV10": {"barrier for hopping, in the easiest direction": "Routes of this height span the whole plane. On the corrected potential one of them has 1 move, of 2.7 Å, and advances by (2.7, 0.0) Å."}, "sites_and_saddles_in_r²SCAN+rVV10": {"lowest site": {"place": "a long bridge (the lattice's own site)", "nearest_neighbours_A": "2 W at 2.55, 1 W at 2.92, 1 W at 2.93", "height_over_the_clean_slab's_outermost_atom_A": 1.96, "most_displaced_atom_of_the_slab": "W, by 0.07 Å", "adatom's_Bader_charge_e": -0.53, "adatom's_Hirshfeld_moment_muB": 0.0, "change_in_the_work_function_eV": -0.29, "atoms_around_the_adatom_A": "Pd 0.00 0.00 0.00; W 0.96 1.35 -1.94; W -0.95 -1.35 -1.94; W -1.81 1.28 -1.91; W 1.81 -1.28 -1.91; W 0.00 0.00 -4.11"}, "saddle of the hop": {"energy_over_the_lowest_site_eV": 0.514, "place": "a short bridge", "nearest_neighbours_A": "2 W at 2.50", "height_over_the_clean_slab's_outermost_atom_A": 2.05, "most_displaced_atom_of_the_slab": "W, by 0.06 Å", "adatom's_Bader_charge_e": -0.47, "adatom's_Hirshfeld_moment_muB": 0.0, "change_in_the_work_function_eV": -0.26, "adatom's_rough_share_of_the_motion_along_the_path": 0.97, "atoms_around_the_adatom_A": "Pd 0.00 0.00 0.00; W 1.43 0.01 -2.05; W -1.43 -0.01 -2.05; W -0.46 -2.58 -2.02; W 0.46 2.58 -2.02; W -2.28 2.58 -2.04; W 2.28 -2.58 -2.04"}}, "clean_surface": {"work_function_eV": {"r²SCAN+rVV10": 4.98, "PBEsol": 4.91, "RPBE": 4.67}, "top_layer's_d_band_centre_from_the_Fermi_level_eV": {"r²SCAN+rVV10": {"W": 0.0}}}, "free_atom": {"moment_muB": {"r²SCAN+rVV10": 0.0, "PBEsol": 0.0, "RPBE": 0.0}}, "run_times": ["r²SCAN+rVV10 relaxation of a bulk metal in the DFT code (1 atoms): 9 s on 8 vCPUs (AMD EPYC).", "r²SCAN+rVV10 relaxation of a clean slab (64 atoms): 432 s on 16 vCPUs (AMD EPYC).", "search for sites and paths on the learned potential PET-MAD-S v1.6.0 (65 atoms): 144 s on 8 vCPUs (AMD EPYC).", "r²SCAN+rVV10 single points that steer the search in the DFT code, 2 runs (65 atoms): 68 to 140 s each on 16 vCPUs (AMD EPYC).", "search for sites and paths on the learned potential PET-MAD-S v1.6.0, corrected to the DFT points so far, 5 runs (65 atoms): 50 to 133 s each on 8 vCPUs (AMD EPYC, Intel Xeon).", "r²SCAN+rVV10 points that settle a minimum, and its search for lower states, in the DFT code (65 atoms): 350 s on 16 vCPUs (AMD EPYC).", "r²SCAN+rVV10 points that settle a saddle, and its search for lower states, in the DFT code (65 atoms): 432 s on 16 vCPUs (AMD EPYC).", "r²SCAN+rVV10 single point of a clean slab, with the search for lower states, in the DFT code (64 atoms): 322 s on 16 vCPUs (AMD EPYC).", "r²SCAN+rVV10 states of a free atom in the DFT code (1 atoms): 108 s on 8 vCPUs (AMD EPYC).", "r²SCAN+rVV10 single points for the adatom's vibrations in the DFT code, 2 runs (65 atoms): 147 to 192 s each on 16 vCPUs (AMD EPYC).", "PBEsol relaxation of a bulk metal in the DFT code (1 atoms): 8 s on 8 vCPUs (AMD EPYC).", "PBEsol relaxation of a clean slab, 2 runs (64 atoms): 22 to 196 s each on 16 vCPUs (AMD EPYC).", "PBEsol single point of a clean slab, with the search for lower states, in the DFT code (64 atoms): 198 s on 16 vCPUs (AMD EPYC).", "PBEsol states of a free atom in the DFT code (1 atoms): 14 s on 8 vCPUs (AMD EPYC).", "PBEsol points that settle a minimum, and its search for lower states, in the DFT code (65 atoms): 190 s on 16 vCPUs (AMD EPYC).", "PBEsol points that settle a saddle, and its search for lower states, in the DFT code (65 atoms): 275 s on 16 vCPUs (AMD EPYC).", "RPBE relaxation of a bulk metal in the DFT code (1 atoms): 7 s on 8 vCPUs (AMD EPYC).", "RPBE relaxation of a clean slab, 2 runs (64 atoms): 18 to 209 s each on 16 vCPUs (AMD EPYC).", "RPBE single point of a clean slab, with the search for lower states, in the DFT code (64 atoms): 231 s on 16 vCPUs (AMD EPYC).", "RPBE states of a free atom in the DFT code (1 atoms): 18 s on 8 vCPUs (AMD EPYC).", "RPBE points that settle a minimum, and its search for lower states, in the DFT code (65 atoms): 216 s on 16 vCPUs (AMD EPYC).", "RPBE points that settle a saddle, and its search for lower states, in the DFT code (65 atoms): 246 s on 16 vCPUs (AMD EPYC)."]}